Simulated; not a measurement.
{"material": "CuSn with Ag on 2 of 10 Cu sites and Zn on 2 of 10 Sn sites", "family": "alloyed compounds of solder joints and wire bonds", "design": {"compound": "CuSn", "pad_additive": "Ag", "pad_percent": 20, "solder_additive": "Zn", "solder_percent": 20}, "formula": "Cu4AgSn4Zn", "started_from": "a structure of the plain compound from a list of calculated crystals, which a learned potential may have relaxed", "space_group_of_that_start": "P6_3/mmc", "method": "r²SCAN, at 0 K, with the cell and atoms relaxed and without spin–orbit coupling", "check_against_measurements": {"summary": "For plain compounds the change of volume passed its check against diffraction, where differences between two missed by 1.6 percentage points (root mean square, 106 crystals), or 2.1 for those of Fe and Co (19). So did an additive's effect on it in alloys without Fe or Co, missing by 0.8 in 10 series. The heat was compared with calorimetry on 52 crystals, and on 11 additions, whose effects it missed by 3.7 kJ for each mole of atoms, against a bar of 2.5, and the energy above rivals is unchecked.", "properties": {"change of volume": {"bar": "missed, with an error in an additive's effect of 1.01 percentage points in alloys with Fe or Co, the only ones that missed, against a bar of 1 and 1.7 for predicting no change", "least_change_taken_as_resolved": "2.2 percentage points"}, "heat of reaction": {"bar": "missed, with an error in a change of 11 kJ for each mole of atoms, against a bar of 8 and 27 for predicting no change", "least_change_taken_as_resolved": "11.1 kJ/mol of atoms"}}}, "warnings": "The compound is in the lowest of the ordered structures that were tried, which isn't always the one that is known, and it may form only when hot or under pressure. Most measured compounds of Cu, Ni, Fe and Co give out more heat than is calculated, so a positive heat needn't mean that one doesn't form. The rivals are the elements and a list of binary compounds, calculated in the same way, with no solid solutions or ternary compounds. Phonons aren't tested.", "volume_change_on_forming_from_the_solid_elements_percent": -1.37, "heat_of_formation_kJ_per_mole_of_atoms": 0.54, "energy_above_its_rivals_kJ_per_mole_of_atoms": 6.04, "rivals_lowest_mixture_by_shares_of_the_atoms": {"Sn": 0.029, "Ag3Sn": 0.133, "Cu5Zn8": 0.162, "CuSn": 0.675}, "largest_move_of_an_atom_on_relaxing_angstrom": 0.47, "largest_strain_of_the_cells_shape_percent": 2.2, "passes_the_test_of_stability": false, "test_of_stability": "On relaxing, no atom moves by over 0.6 Å and the cell's shape strains by at most 12%. The crystal also lies at most 5 kJ for each mole of atoms above its rivals, or, if the compound without additives already lies above its own rivals, at most 5 kJ more than that.", "volume_cubic_angstrom_per_atom": 18.516, "density_g_per_cm3": 8.092, "structure_before_relaxing": {"cell_angstrom": [[6.5097, 0.0, 0.0], [-0.0, 7.1647, 0.0], [-0.0616, -3.5824, 7.9851]], "symbols": ["Ag", "Cu", "Sn", "Zn", "Cu", "Cu", "Sn", "Sn", "Ag", "Cu", "Zn", "Sn", "Cu", "Cu", "Sn", "Sn", "Cu", "Cu", "Sn", "Sn"], "fractional_positions": [[0.1, 0.2, 0.4], [0.4, 0.3, 0.6], [0.45, 0.31667, 0.3], [0.75, 0.08333, 0.5], [0.3, 0.6, 0.2], [0.6, 0.7, 0.4], [0.65, 0.71667, 0.1], [0.95, 0.48333, 0.3], [0.9, 0.8, 0.6], [0.2, 0.9, 0.8], [0.25, 0.91667, 0.5], [0.55, 0.68333, 0.7], [0.5, 0.0, 0.0], [0.8, 0.1, 0.2], [0.85, 0.11667, 0.9], [0.15, 0.88333, 0.1], [0.7, 0.4, 0.8], [-0.0, 0.5, 0.0], [0.05, 0.51667, 0.7], [0.35, 0.28333, 0.9]]}, "structure_after_relaxing": {"cell_angstrom": [[6.5577, -0.0171, 0.0779], [-0.0189, 7.0204, 0.0566], [0.0436, -3.4483, 8.0165]], "symbols": ["Ag", "Cu", "Sn", "Zn", "Cu", "Cu", "Sn", "Sn", "Ag", "Cu", "Zn", "Sn", "Cu", "Cu", "Sn", "Sn", "Cu", "Cu", "Sn", "Sn"], "fractional_positions": [[0.06814, 0.16121, 0.42712], [0.40037, 0.30926, 0.60505], [0.44768, 0.30602, 0.30337], [0.68683, 0.07618, 0.48278], [0.29288, 0.59964, 0.21241], [0.59963, 0.69074, 0.39495], [0.64375, 0.70868, 0.10087], [0.94232, 0.46738, 0.29137], [0.93186, 0.83879, 0.57288], [0.20563, 0.91085, 0.80602], [0.31317, 0.92382, 0.51722], [0.55232, 0.69398, 0.69663], [0.5, 0.0, 0.0], [0.79437, 0.08915, 0.19398], [0.84944, 0.1224, 0.90085], [0.15056, 0.8776, 0.09915], [0.70712, 0.40036, 0.78759], [0.0, 0.5, 0.0], [0.05768, 0.53262, 0.70863], [0.35625, 0.29132, 0.89913]]}, "additives_sites": "One ordered arrangement, the lowest that the learned potential PET-MAD found on relaxing candidates. It also gave the starting volume.", "run_times": ["search of arrangements with the learned potential PET-MAD (20 atoms): 91 s on 16 vCPUs (AMD EPYC).", "r²SCAN relaxation of the cell, 2 runs (20 atoms): 597 to 2,160 s each on 16 vCPUs (AMD EPYC, Intel Xeon).", "r²SCAN bands in the DFT code (20 atoms): 164 s on 16 vCPUs (Intel Xeon)."]}